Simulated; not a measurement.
{"formula": "CuZrF6", "space_group": "I4/mmm", "property": "Bader charges", "method": {"name": "r²SCAN+U (U = 3 eV on Cu), with Bader's analysis of the density", "program": "our DFT code", "known_error": "In our tests on over 100 crystals, our DFT code's and VASP's mean charges of an element differed by 0.01 e in the median, and by about 0.3 e at most, in perchlorates, where our DFT code's match a calculation with all the electrons."}, "notes": ["A Bader charge is not an oxidation state: in a salt it's usually smaller, and in an alloy it also counts how the atoms share the space.", "Our own script averages the atoms' charges, and gives any maximum of the density on a bond between two like atoms of a non-metal or metalloid to those atoms.", "The remaining notes are on the crystal's structure and ground state.", "In our tests on five chlorides and bromides, the gap in r²SCAN with a U was up to 1.5 eV too narrow. We have tested no fluoride, whose gap may be several eV too narrow.", "r²SCAN+U can choose the wrong magnetic order, or give one to a crystal that really has none.", "With a U, an order of the d orbitals can distort a crystal far more than it really does."], "structure": {"cell": {"a": 5.752, "c": 7.857}, "sites": [["Cu", "2a", 0, 0, 0], ["Zr", "2b", 0, 0, 0.5], ["F", "4e", 0, 0, 0.2412], ["F", "8h", 0.254, 0.254, 0]], "relaxed_in": "r²SCAN+U (U = 3 eV on Cu)", "starting_structure": "a calculated one from the Materials Project"}, "values": {"mean_charges_e": {"Cu": 1.54, "Zr": 2.91, "F": -0.74}, "mean_basin_volumes_Å3": {"Cu": 8.7, "Zr": 9.9, "F": 16.2}}, "ground_state": {"method": "r²SCAN+U", "program": "our DFT code", "energy_above_hull_meV_per_atom": 43, "magnetic_order": "antiferromagnetic"}, "notes_on_the_results": {"notes": ["The basins leave out 11% of the cell, where the density is under 0.001 electrons per bohr³.", "The remaining notes are on the crystal's structure and ground state.", "The crystal's relaxation began in space group Fm-3m with 8 atoms in the primitive cell, and didn't keep that symmetry.", "Another structure of this formula, one from the Materials Project in space group P-1, lies 6 meV per atom below the crystal."]}, "run_times": {"this_property": ["Our DFT code, r²SCAN+U single point with Bader charges (16 atoms, 256 k-points, spin-polarised): 34 s on 16 vCPUs (AMD EPYC)."]}}